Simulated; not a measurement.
{"formula": "LiCoAlF6", "space_group": "P4_2nm", "property": "altermagnetism and spin splitting", "method": {"name": "r²SCAN+U (U = 2.3 eV on Co)", "program": "dft", "known_error": "Its classing of a given order agreed with a second analysis for all 137 antiferromagnets in our tests, so it is as sure as the calculated order and structure."}, "notes": ["These values belong to the calculated collinear order, which may well not be the real one, and another order would have others.", "In the calculated order, spins are opposed in half of the Co–Co pairs at 4.56 Å and in half at 5.49 Å. The real crystal's pattern can be another.", "The remaining notes are on the crystal's structure and ground state.", "In our tests on five chlorides and bromides, the gap in r²SCAN with a U was up to 1.5 eV too narrow. We have tested no fluoride, whose gap may be several eV too narrow.", "r²SCAN+U can choose the wrong magnetic order, or give one to a crystal that really has none."], "caution": "The crystal's structure or ground state is in some doubt; see the notes after the results.", "values": {"is_altermagnet": false, "largest_spin_moment_within_a_sphere_μB": 2.65, "best_other_order_less_best_altermagnet_meV_per_magnetic_atom": -0.5}, "structure": {"cell": {"a": 4.562, "c": 8.894}, "sites": [["Li", "2a", 0, 0, 0], ["Co", "2a", 0, 0, 0.3288], ["Al", "2a", 0, 0, 0.6647], ["F", "4c", 0.1905, 0.1905, 0.5146], ["F", "4c", 0.1877, 0.1877, 0.8169], ["F", "4c", 0.2185, 0.2185, 0.1626]], "relaxed_in": "r²SCAN+U (U = 2.3 eV on Co)", "starting_structure": "a guess, made by putting other elements into a known structure and scaling its cell"}, "ground_state": {"method": "r²SCAN+U", "program": "dft", "energy_above_hull_meV_per_atom": 0, "magnetic_order": "antiferromagnetic", "kind_of_order_is_decided_in_this_method": false}, "notes_on_the_results": {"notes": ["It isn't an altermagnet, since a translation takes one spin's atoms to the other's, which makes the two spins' bands the same at every k-point. Of the orders that were searched, the best altermagnet lies 0.5 meV per Co higher.", "The remaining notes are on the crystal's structure and ground state.", "The magnetic order is undecided, since the lowest states are too close to rank with confidence."]}}